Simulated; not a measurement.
{"molecule": "TiCl2(NMe2)", "what": "How dichloro(dimethylamido)titanium ionises, takes up an electron and breaks into ions, in the gas", "formula": "C2H6Cl2NTi", "ligands": {"NMe2": "dimethylamido"}, "about": "Each species is calculated as one molecule in vacuum, in its lowest form found. Molecules are chosen to fill series, and some have never been made.", "series": ["The ions of MCl2(NMe2), in the gas", "The ions of Ti(NMe2)X2, in the gas", "The ions of TiCl2X, in the gas", "The ions of TiClₙ(NMe2), in the gas", "The ions of TiCl₃₋ₙ(NMe2)ₙ, in the gas", "The ions of TiCl2(NMe2)ₙ, in the gas", "Ions by the loss of Cl from MCl2(NMe2), in the gas", "Ions by the loss of X from Ti(NMe2)X2, in the gas", "Ions by the loss of Cl from TiCl2X, in the gas", "Ions by the loss of Cl from TiClₙ(NMe2), in the gas", "Ions by the loss of Cl from TiCl₃₋ₙ(NMe2)ₙ, in the gas", "Ions by the loss of Cl from TiCl2(NMe2)ₙ, in the gas", "Ions by the loss of NMe2 from MCl2(NMe2), in the gas", "Ions by the loss of NMe2 from Ti(NMe2)X2, in the gas", "Ions by the loss of X from TiCl2X, in the gas", "Ions by the loss of NMe2 from TiClₙ(NMe2), in the gas", "Ions by the loss of NMe2 from TiCl₃₋ₙ(NMe2)ₙ, in the gas"], "method": {"program": "PySCF 2.15.1, with density fitting. Our own code converges most of its orbitals, by direct minimisation, moves the atoms, and does some of its sums in a faster order.", "structures": "Relaxed in ωB97X-D3(BJ) and def2-TZVP (def2-SVP on C and H past 12 atoms), with core potentials beyond Kr, and with diffuse s and p functions for an anion. Differences of its forces gave the harmonic vibrations. Hirshfeld's charges and spins rest on spherical, spin-restricted Hartree–Fock atoms in their ground configurations, with fractional fillings.", "search": "A neutral's shapes, conformers and spins were searched with the learned potential OrbMol-v2, and then with DFT. Each ion was relaxed in its likely spins, first in def2-SVP, from the neutral's structure, from forms that the potential proposed and, with up to 8 atoms, from stretched and bent ones. NMe2⁺ also started with a hydrogen moved on to the radical's N, O or S. An ion is given in the lowest form that any start reached, even if its bonds changed. Other isomers weren't searched for, and may lie lower.", "energies": "Differences of single points on those structures, with all electrons and scalar relativity (X2C), in x2c-TZVPPall with diffuse s, p and d functions (on H, x2c-TZVPall with a diffuse s). Each electronic state is the lowest found in ωB97X-D3(BJ), and the other methods start from it. Open shells are unrestricted, and so is a singlet where that was found to lower it. The main method is ωB97M-V, whose VV10 term is added after convergence, and B2GP-PLYP is a double hybrid. Each species has the spin that is lowest in ωB97M-V, unless all three other functionals put another lower. PBE0, and r²SCAN more so, tend to spread a hole or an extra electron too widely, which makes such ions too stable. An anion counts only if it holds its electron, in ωB97M-V and at its own structure, since the energy of one that doesn't depends on the basis.", "CCSD(T)": "On BHandHLYP's determinant of the same state, in x2c-QZVPPall with diffuse s to f functions (on H, x2c-TZVPPall with diffuse s and p). The empty orbitals are cut to the natural ones with fillings over about 10⁻⁴, and MP2 adds the rest. The valence is correlated, with the outer core of groups 1 to 12 and the filled d shell of groups 13 and 14. It isn't extrapolated to a complete basis.", "shared_terms": "Every method's value includes the same spin–orbit shift, from two-component X2C with Boettger's screening, in a split-valence basis, with 30% exact and 70% non-collinear Slater exchange, whose spin part is scaled where a transition metal's spin would otherwise change. In tests that scaling itself lowered a state by up to 0.14 eV (2% of an ionisation energy), and which states had it isn't recorded. The shift can also miss much of a degenerate level's lowering, which matters most in small radicals of heavy metals. Adiabatic values and thresholds are for 0 K, with the same unscaled zero-point energies. Vertical ones have none. An affinity is positive where the anion lies below the neutral.", "neutrals_whose_search_was_refined_in_PBE0-D3(BJ)_in_dft": ["TiCl2(NMe2)", "TiCl2", "NMe2"]}, "checks_against_measurements": ["On 24 measured vertical ionisation energies of transition metals' compounds (d⁰ and d¹⁰ halides and oxides, metallocenes and two carbonyls), ωB97M-V is off by a mean of 0.22 eV (2.3%), which passes the limit of 5% that was set beforehand, as do its trends. It had no case like this one, so this counts as unchecked.", "On 23 measured adiabatic ionisation energies of transition metals' compounds (small oxides, carbonyls, Cp compounds and three monofluorides), ωB97M-V is off by a mean of 0.22 eV (2.9%), which passes the limit of 5% that was set beforehand, as do its trends. It had no case like this one, so this counts as unchecked.", "On 36 measured adiabatic electron affinities of transition metals' compounds (mostly oxides and carbonyls, with only two halides), ωB97M-V is off by a mean of 0.20 eV (9.8%), which passes the limit of 12% that was set beforehand, as do its trends. It had no case like this one, so this counts as unchecked.", "On 14 measured vertical detachment energies (two thirds of them of metal halides' closed-shell anions), ωB97M-V is off by a mean of 0.13 eV (2.7%), but that is too few to judge. It gave no value for 1 more. Its mean signed error is -2.0%, and its largest is 0.22 eV. Its differences between related molecules are 17% off, and 5 of the 5 that are clearly not zero have the right sign. The other methods' mean errors are PBE0-D3(BJ) 11.1% on 14, r²SCAN-D4 15.0% on 14, B2GP-PLYP-D3(BJ) 5.4% on 14, CCSD(T) 1.2% on 14.", "On 16 measured thresholds of dissociative ionisation (of halomethanes, three hydrides and three carbonyls), ωB97M-V is off by a mean of 0.25 eV (2.1%), which passes the limit of 3% that was set beforehand, as do its trends. It had no case like this one, so this counts as unchecked.", "Vertical affinities and the other thresholds have no check of their own."], "check_of_the_search": "120 of these molecules, of up to 25 atoms, were drawn at random and calculated again from other starts, with twice the search. Of 63 main-group ones, 59 kept their ionisation energies and adiabatic affinity within 0.05 eV (about 0.5% of an ionisation energy), and in 1 a value changed by over 0.2 eV or only one search found the ion. Of 57 with a transition metal, 54 kept their ionisation energies and adiabatic affinity within 0.05 eV (about 0.5% of an ionisation energy), and in none a value changed by over 0.2 eV or only one search found the ion.", "check_in_a_second_code": "Psi4 1.11 repeated ωB97M-V's single points for 56 small molecules drawn at random, from its own first guess and with no search for the electronic state. Of 99 adiabatic ionisation energies and affinities, 88 agree within 0.02 eV (about 0.2% of an ionisation energy, or 1% of an affinity), and 9 differ by over 0.1 eV. In 8 of those Psi4's total energies are the higher, as they would be if it stopped in a higher state. The median difference is 0.3 meV. ", "doubts": ["Some of these results are doubtful; see the notes after them."], "ionisation": {"vertical_ionisation_energy": {"eV": {"ωB97M-V": 7.96, "PBE0-D3(BJ)": 7.77, "r²SCAN-D4": 7.46, "B2GP-PLYP-D3(BJ)": 7.44, "CCSD(T)": 7.58}, "agreement": "They agree on its sign, and span 0.52 eV (7% of ωB97M-V's).", "of_which_eV": {"spin–orbit": 0.0}}, "adiabatic_ionisation_energy": {"eV": {"ωB97M-V": 7.77, "PBE0-D3(BJ)": 7.61, "r²SCAN-D4": 7.37, "B2GP-PLYP-D3(BJ)": 7.35, "CCSD(T)": 7.48}, "agreement": "They agree on its sign, and span 0.42 eV (5% of ωB97M-V's).", "of_which_eV": {"zero-point": 0.02, "spin–orbit": 0.0}}, "the_ion's_relaxation_from_the_neutral's_structure_in_ωB97M-V_eV": -0.21, "the_orbital_that_is_emptied_in_ωB97M-V": {"percent_on": {"Ti 3d": 80, "Ti 4s": 12, "beyond the free atoms' filled and partly filled shells": 5}, "rms_radius_Å": 1.2, "without_that_electron_it_is_a": "singlet"}}, "attachment": {"vertical_electron_affinity": {"eV": {"ωB97M-V": 0.79, "PBE0-D3(BJ)": 0.78, "r²SCAN-D4": 0.64, "B2GP-PLYP-D3(BJ)": 0.67, "CCSD(T)": 0.69}, "agreement": "They agree on its sign, and span 0.15 eV (19% of ωB97M-V's).", "of_which_eV": {"spin–orbit": 0.0}}, "adiabatic_electron_affinity": {"eV": {"ωB97M-V": 1.25, "PBE0-D3(BJ)": 1.15, "r²SCAN-D4": 0.99, "B2GP-PLYP-D3(BJ)": 1.06, "CCSD(T)": 1.05}, "agreement": "They agree on its sign, and span 0.26 eV (21% of ωB97M-V's).", "of_which_eV": {"zero-point": 0.07, "spin–orbit": 0.0}}, "anion's_vertical_detachment_energy": {"eV": {"ωB97M-V": 1.61, "PBE0-D3(BJ)": 1.53, "r²SCAN-D4": 1.34, "B2GP-PLYP-D3(BJ)": 1.43, "CCSD(T)": 1.45}, "agreement": "They agree on its sign, and span 0.27 eV (17% of ωB97M-V's).", "of_which_eV": {"spin–orbit": 0.0}}, "the_ion's_relaxation_from_the_neutral's_structure_in_ωB97M-V_eV": -0.39, "the_extra_electron's_orbital_in_the_relaxed_anion_in_ωB97M-V": {"percent_on": {"Ti 3d": 85, "Cl 3p": 8, "beyond the free atoms' filled and partly filled shells": 6}, "rms_radius_Å": 1.2, "without_that_electron_it_is_a": "doublet"}}, "breaking": {"a_threshold_is": "The least energy that an electron has to bring, for two parts at rest in their lowest forms. An ion can appear later than that, since no barrier or rate of breaking is calculated, and attachment happens only at the molecule's resonances, which aren't calculated either. A negative threshold means that the step gives out energy. To break a bond into neutrals or an ion pair, an electron usually has to excite the molecule first, which can take several eV more than the energy given. Only the breaks that are listed were calculated, and another, such as one within a ligand or the loss of H2 or HX, may need less.", "breaks": [{"parts": [{"species": "TiCl(NMe2)", "name": "chloro(dimethylamido)titanium", "spins": {"TiCl(NMe2)": "triplet", "TiCl(NMe2)⁺": "doublet", "TiCl(NMe2)⁻": "doublet"}, "in_ωB97M-V_eV": {"adiabatic ionisation energy": 6.69, "adiabatic electron affinity": 0.79}}, {"species": "Cl", "name": "chlorine atom", "spins": {"Cl": "doublet", "Cl⁺": "triplet", "Cl⁻": "singlet"}, "in_ωB97M-V_eV": {"adiabatic ionisation energy": 12.99, "adiabatic electron affinity": 3.59}}], "thresholds": [{"bond dissociation energy at 0 K": "TiCl2(NMe2) → TiCl(NMe2) + Cl", "eV": {"ωB97M-V": 4.87, "PBE0-D3(BJ)": 4.85, "r²SCAN-D4": 4.98, "B2GP-PLYP-D3(BJ)": 4.96, "CCSD(T)": 5.03}, "agreement": "They agree on its sign, and span 0.18 eV (4% of ωB97M-V's).", "of_which_eV": {"zero-point": -0.06, "spin–orbit": -0.04}}, {"dissociative ionisation": "e⁻ + TiCl2(NMe2) → TiCl(NMe2)⁺ + Cl + 2 e⁻", "eV": {"ωB97M-V": 11.56, "PBE0-D3(BJ)": 11.53, "r²SCAN-D4": 11.65, "B2GP-PLYP-D3(BJ)": 11.56, "CCSD(T)": 11.69}, "agreement": "They agree on its sign, and span 0.16 eV (1% of ωB97M-V's).", "of_which_eV": {"zero-point": -0.03, "spin–orbit": -0.04}, "dissociation_energy_of_TiCl2(NMe2)⁺_into_these_in_ωB97M-V_eV": 3.78}, {"dissociative ionisation": "e⁻ + TiCl2(NMe2) → TiCl(NMe2) + Cl⁺ + 2 e⁻", "eV": {"ωB97M-V": 17.85, "PBE0-D3(BJ)": 17.82, "r²SCAN-D4": 18.01, "B2GP-PLYP-D3(BJ)": 17.85, "CCSD(T)": 17.93}, "agreement": "They agree on its sign, and span 0.19 eV (1% of ωB97M-V's).", "of_which_eV": {"zero-point": -0.06, "spin–orbit": -0.01}, "dissociation_energy_of_TiCl2(NMe2)⁺_into_these_in_ωB97M-V_eV": 10.08}, {"dissociative attachment": "e⁻ + TiCl2(NMe2) → TiCl(NMe2)⁻ + Cl", "eV": {"ωB97M-V": 4.08, "PBE0-D3(BJ)": 4.28, "r²SCAN-D4": 4.45, "B2GP-PLYP-D3(BJ)": 4.42, "CCSD(T)": 4.23}, "agreement": "They agree on its sign, and span 0.37 eV (9% of ωB97M-V's).", "of_which_eV": {"zero-point": -0.1, "spin–orbit": -0.04}, "dissociation_energy_of_TiCl2(NMe2)⁻_into_these_in_ωB97M-V_eV": 5.33}, {"dissociative attachment": "e⁻ + TiCl2(NMe2) → TiCl(NMe2) + Cl⁻", "eV": {"ωB97M-V": 1.28, "PBE0-D3(BJ)": 1.33, "r²SCAN-D4": 1.41, "B2GP-PLYP-D3(BJ)": 1.45, "CCSD(T)": 1.51}, "agreement": "They agree on its sign, and span 0.23 eV (18% of ωB97M-V's).", "of_which_eV": {"zero-point": -0.06, "spin–orbit": 0.0}, "dissociation_energy_of_TiCl2(NMe2)⁻_into_these_in_ωB97M-V_eV": 2.53}, {"ion pair": "e⁻ + TiCl2(NMe2) → TiCl(NMe2)⁺ + Cl⁻ + e⁻", "eV": {"ωB97M-V": 7.97, "PBE0-D3(BJ)": 8.01, "r²SCAN-D4": 8.08, "B2GP-PLYP-D3(BJ)": 8.05, "CCSD(T)": 8.17}, "agreement": "They agree on its sign, and span 0.20 eV (3% of ωB97M-V's).", "of_which_eV": {"zero-point": -0.03, "spin–orbit": 0.0}}]}, {"parts": [{"species": "TiCl2", "name": "titanium dichloride", "spins": {"TiCl2": "triplet"}, "notes": ["Its ions weren't calculated here."]}, {"species": "NMe2", "name": "dimethylaminyl radical", "spins": {"NMe2": "doublet", "NMe2⁺": "singlet", "NMe2⁻": "singlet"}, "in_ωB97M-V_eV": {"adiabatic ionisation energy, to NMe2⁺ (rearranged)": 5.76, "adiabatic electron affinity": 0.47}, "notes": ["NMe2⁺ has 1 stretched or broken C–H bond (1.97 Å) and 1 new N–H contact at a bonding distance (1.02 Å).", "In the search's def2-SVP, the lowest form with the neutral's bonds is a triplet 3.2 eV higher, which may not be a minimum."]}], "thresholds": [{"bond dissociation energy at 0 K": "TiCl2(NMe2) → TiCl2 + NMe2", "eV": {"ωB97M-V": 3.35, "PBE0-D3(BJ)": 3.39, "r²SCAN-D4": 3.5, "B2GP-PLYP-D3(BJ)": 3.54, "CCSD(T)": 3.71}, "agreement": "They agree on its sign, and span 0.36 eV (11% of ωB97M-V's).", "of_which_eV": {"zero-point": -0.14, "spin–orbit": 0.0}}, {"dissociative ionisation": "e⁻ + TiCl2(NMe2) → TiCl2 + NMe2⁺ (rearranged) + 2 e⁻", "eV": {"ωB97M-V": 9.1, "PBE0-D3(BJ)": 9.27, "r²SCAN-D4": 9.49, "B2GP-PLYP-D3(BJ)": 9.27, "CCSD(T)": 9.45}, "agreement": "They agree on its sign, and span 0.39 eV (4% of ωB97M-V's).", "of_which_eV": {"zero-point": 0.01, "spin–orbit": 0.0}, "dissociation_energy_of_TiCl2(NMe2)⁺_into_these_in_ωB97M-V_eV": 1.33}, {"dissociative attachment": "e⁻ + TiCl2(NMe2) → TiCl2 + NMe2⁻", "eV": {"ωB97M-V": 2.88, "PBE0-D3(BJ)": 2.99, "r²SCAN-D4": 3.1, "B2GP-PLYP-D3(BJ)": 3.07, "CCSD(T)": 3.2}, "agreement": "They agree on its sign, and span 0.32 eV (11% of ωB97M-V's).", "of_which_eV": {"zero-point": -0.22, "spin–orbit": 0.0}, "dissociation_energy_of_TiCl2(NMe2)⁻_into_these_in_ωB97M-V_eV": 4.13}]}], "notes": ["Some or all of the channels that give an ion of TiCl2 are missing here, and they may need much less than those given."]}, "structures": [{"species": "TiCl2(NMe2)", "spin": "doublet", "⟨S²⟩_in_ωB97M-V": 0.75, "in_ωB97X-D3(BJ)": {"parts": [{"part": "Ti", "count": 1, "Hirshfeld_charge_e": 0.48, "Hirshfeld_spin": 1.0}, {"part": "Cl", "count": 2, "distances_Å": {"Ti–Cl": 2.232}, "Hirshfeld_charge_e": -0.22, "Hirshfeld_spin": 0.01}, {"part": "NMe2", "count": 1, "distances_Å": {"Ti–N": 1.854}, "Hirshfeld_charge_e": -0.04, "Hirshfeld_spin": -0.02}], "angles_degrees": {"Cl–Ti–Cl": [125], "Cl–Ti–N": [118]}, "zero_point_energy_eV": 2.312, "atoms_Å": "Ti 0.000 0.000 0.000; Cl -1.313 -1.709 0.581; Cl -0.724 2.074 -0.398; C 2.785 0.705 -0.507; N 1.819 -0.324 -0.155; C 2.419 -1.631 0.068; H 3.316 0.439 -1.429; H 2.285 1.663 -0.664; H 3.525 0.831 0.293; H 2.938 -1.977 -0.834; H 1.653 -2.365 0.326; H 3.146 -1.589 0.888"}}, {"species": "TiCl2(NMe2)⁺", "spin": "singlet", "spins_relaxed": ["singlet", "triplet"], "starts_relaxed": {"by the learned potential": 44, "by DFT": 4}, "in_ωB97X-D3(BJ)": {"parts": [{"part": "Ti", "count": 1, "Hirshfeld_charge_e": 0.79}, {"part": "Cl", "count": 2, "distances_Å": {"Ti–Cl": 2.14}, "Hirshfeld_charge_e": -0.03}, {"part": "NMe2", "count": 1, "distances_Å": {"Ti–N": 1.786}, "Hirshfeld_charge_e": 0.27}], "angles_degrees": {"Cl–Ti–Cl": [122], "Cl–Ti–N": [116]}, "zero_point_energy_eV": 2.335, "atoms_Å": "Ti 0.000 0.000 0.000; Cl -1.281 -1.707 0.167; Cl -0.718 1.879 -0.730; C 2.691 0.690 -0.701; N 1.734 -0.338 -0.264; C 2.319 -1.680 -0.126; H 3.097 0.409 -1.676; H 2.210 1.664 -0.779; H 3.505 0.745 0.026; H 2.719 -1.997 -1.092; H 1.571 -2.400 0.206; H 3.130 -1.639 0.605"}}, {"species": "TiCl2(NMe2)⁻", "spin": "triplet", "⟨S²⟩_in_ωB97M-V": 2.0, "spins_relaxed": ["singlet", "triplet"], "electronic_energies_of_other_low_spins_over_this_one_eV": {"singlet": {"ωB97M-V": 0.17, "PBE0-D3(BJ)": 0.24, "r²SCAN-D4": 0.16, "B2GP-PLYP-D3(BJ)": 0.25, "note": "This is a mixture of spins (⟨S²⟩ is 0.75 in ωB97M-V), so the pure singlet's gap may differ much."}}, "starts_relaxed": {"by the learned potential": 44, "by DFT": 4}, "in_ωB97X-D3(BJ)": {"parts": [{"part": "Ti", "count": 1, "Hirshfeld_charge_e": 0.17, "Hirshfeld_spin": 1.86}, {"part": "Cl", "count": 2, "distances_Å": {"Ti–Cl": 2.372}, "Hirshfeld_charge_e": -0.41, "Hirshfeld_spin": 0.05}, {"part": "NMe2", "count": 1, "distances_Å": {"Ti–N": 1.976}, "Hirshfeld_charge_e": -0.34, "Hirshfeld_spin": 0.03}], "angles_degrees": {"Cl–Ti–Cl": [118], "Cl–Ti–N": [121]}, "zero_point_energy_eV": 2.247, "atoms_Å": "Ti 0.000 0.000 0.000; Cl -1.522 -1.729 0.568; Cl -0.859 2.182 -0.355; C 2.897 0.650 -0.525; N 1.935 -0.359 -0.169; C 2.546 -1.644 0.045; H 3.440 0.401 -1.457; H 2.401 1.613 -0.681; H 3.664 0.794 0.259; H 3.072 -2.014 -0.856; H 1.788 -2.387 0.311; H 3.292 -1.622 0.862"}}], "notes_on_the_results": {"doubts": ["ωB97M-V is 0.38 eV from CCSD(T) for the vertical ionisation energy (and over 0.35 eV for 1 threshold), so the main value is unsure.", "CCSD(T) is unsure, since its triples move it by 0.65 eV for the vertical ionisation energy.", "The methods disagree on the spin of TiCl(NMe2)⁻: the quartet is lower in r²SCAN-D4, by up to 0.03 eV. The relaxed TiCl(NMe2)⁻ is taken as the doublet in every method.", "In the reference determinant of CCSD(T), TiCl(NMe2)⁻ is a mixture of spins (⟨S²⟩ is 1.13, against 0.75 for a pure doublet), which makes CCSD(T) and B2GP-PLYP-D3(BJ) less sure."]}, "run_times": ["ωB97X-D3(BJ) relaxations of a neutral species, with its vibrations, and its single points in four functionals and with spin–orbit coupling, and its ions at that structure, its Hartree–Fock orbitals and its dipole in small fields, in PySCF (12 atoms): 1,439 s on 8 vCPUs (AMD EPYC).", "CCSD(T) in a quadruple-zeta basis, in PySCF, 12 runs (11 to 12 atoms): 513 to 8,037 s each on 16 vCPUs (AMD EPYC, Intel Xeon).", "search over the ions' shapes, conformers and spins, with the learned potential OrbMol-v2, 3 runs (9 to 12 atoms): 54 to 78 s each on 4 vCPUs (AMD EPYC, Intel Xeon).", "ωB97X-D3(BJ) relaxations of a cation, with its vibrations, and its single points in four functionals and with spin–orbit coupling, in PySCF (12 atoms): 671 s on 8 vCPUs (AMD EPYC).", "ωB97X-D3(BJ) relaxations of an anion, with its vibrations, and its single points in four functionals and with spin–orbit coupling, in PySCF (12 atoms): 1,331 s on 8 vCPUs (AMD EPYC).", "search over shapes, conformers and spins, with the learned potential OrbMol-v2 (11 atoms): 53 s on 4 vCPUs (AMD EPYC).", "ωB97X-D3(BJ) relaxations of a neutral species, with its vibrations, and its single points in four functionals and with spin–orbit coupling, and its ions at that structure, its Hartree–Fock orbitals and its dipole in small fields, in PySCF, 3 runs (1 to 11 atoms): 20 to 2,710 s each on 4 vCPUs (AMD EPYC).", "ωB97X-D3(BJ) relaxations of a cation, with its vibrations, and its single points in four functionals and with spin–orbit coupling, in PySCF, 3 runs (1 to 11 atoms): 14 to 893 s each on 4 vCPUs (AMD EPYC, Intel Xeon).", "ωB97X-D3(BJ) relaxations of an anion, with its vibrations, and its single points in four functionals and with spin–orbit coupling, in PySCF, 3 runs (1 to 11 atoms): 13 to 4,080 s each on 4 vCPUs (AMD EPYC).", "CCSD(T) in a quadruple-zeta basis, in PySCF, 6 runs (1 to 9 atoms): 6 to 250 s each on 4 vCPUs (AMD EPYC, Intel Xeon).", "ωB97X-D3(BJ) relaxations of a neutral species, with its vibrations, and its single points in four functionals and with spin–orbit coupling, in PySCF (3 atoms): 227 s on 4 vCPUs (AMD EPYC).", "CCSD(T) in a quadruple-zeta basis, in PySCF (3 atoms): 235 s on 8 vCPUs (AMD EPYC)."]}